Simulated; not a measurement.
{"formula": "Ce3CuGeS7", "space_group": "P6_3", "property": "a calculation that gave no result", "of": {"calculation": "the electrons' response", "settings": {"functional": "hse06"}}, "method": {"name": "the electrons' response in HSE06, for the crystal as relaxed in r²SCAN", "program": "dft"}, "notes": ["The remaining notes are on the crystal's structure and ground state.", "r²SCAN leaves the 4f electron of trivalent Ce at the Fermi level, which can make an insulator a metal. A partly filled 4f shell has several states in r²SCAN, and a calculation can end in one that is up to 0.1 eV per atom above the lowest.", "r²SCAN can choose the wrong magnetic order, or give one to a crystal that really has none."], "caution": "The crystal's structure or ground state is in some doubt; see the notes after the results.", "structure": {"cell": {"a": 10.253, "c": 5.893}, "sites": [["Ce", "6c", 0.1285, 0.3569, 0], ["Cu", "2a", 0, 0, 0.032], ["Ge", "2b", "1/3", "2/3", 0.4169], ["S", "2b", "1/3", "2/3", 0.7883], ["S", "6c", 0.0896, 0.249, 0.5203], ["S", "6c", 0.1057, 0.5836, 0.2678]], "relaxed_in": "r²SCAN", "starting_structure": "a calculated one from the Materials Project"}, "ground_state": {"method": "r²SCAN", "program": "dft", "energy_above_hull_meV_per_atom": 0, "magnetic_order": "ferromagnetic", "kind_of_order_is_decided_in_this_method": false}, "notes_on_the_results": {"notes": ["It was stopped before it finished.", "The remaining notes are on the crystal's structure and ground state.", "The magnetic order is undecided, since the runs disagree on how the lowest states rank.", "Beside the open 4f shell of trivalent Ce, the gap in r²SCAN usually opens at the 4f levels, and one of this size was typically a third of HSE06's in our tests."]}, "run_times": {"this_calculation": ["HSE06 single point, with its SCF unconverged (24 atoms, 36 k-points, spin-polarised): 2.9 h on 16 vCPUs (AMD EPYC).", "HSE06 single point (24 atoms, 36 k-points, spin-polarised): 3.0 h on 16 vCPUs (Intel Xeon).", "HSE06 DFPT permittivity and Born charges with their ground state, with its SCF unconverged (24 atoms, 36 k-points, spin-polarised): 4.3 min on 32 vCPUs (Intel Xeon).", "HSE06 DFPT permittivity and Born charges with their ground state, unfinished (24 atoms, 36 k-points, spin-polarised): 10 h on 32 vCPUs (AMD EPYC).", "Together these used 416 vCPU-hours."]}}